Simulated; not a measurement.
{"formula": "CsTlCrCl6", "space_group": "P312", "property": "effective masses", "method": {"name": "r²SCAN+U+rVV10 without spin–orbit coupling or phonons, as the bare bands' conductivity masses, averaged over each edge's carriers at 300 K", "program": "The DFT code and BoltzTraP2 26.3.1"}, "notes": ["A carrier's mass is the harmonic mean over directions.", "The distance to the next band is the least at one k-point, among the states within 0.1 eV of the edge.", "A density-of-states mass is that of one band with both spins which would hold as many carriers.", "The moments are held in their order, which a real crystal may have lost at 300 K. Another order, even of nearly the same energy, can halve or double a heavy mass.", "These masses can depend strongly on the U, and with the same U two codes differed by a quarter in one of our tests. Real carriers in such a crystal may hop as small polarons, which are left out.", "Coordinates of k are in the reciprocal axes of the conventional cell.", "The remaining notes are on the crystal's structure and ground state.", "In our tests on five chlorides and bromides, the gap in r²SCAN with a U was up to 1.5 eV too narrow.", "r²SCAN+U+rVV10 can choose the wrong magnetic order, or give one to a crystal that really has none."], "caution": "Some of these results are doubtful; see the notes after them.", "values": {"electron_mass_mₑ": 3.0, "electron_masses_by_direction_mₑ": {"in the ab plane": 2.8, "along c": 3.6}, "electron_density_of_states_mass_mₑ": 1.4, "effective_density_of_conduction_states_at_300_K_per_cm3": 4e+19, "conduction_bottom_at": "Γ", "distance_to_the_next_conduction_band_of_its_spin_eV": 1.18, "distance_to_the_conduction_bottom_of_the_other_spin_eV": 2.46, "hole_mass_mₑ": 22, "hole_masses_by_direction_mₑ": {"in the ab plane": 17, "along c": 50}, "hole_density_of_states_mass_mₑ": 13, "effective_density_of_valence_states_at_300_K_per_cm3": 1.1e+21, "valence_top_at": "near k = (0.35, 0.31, 0.39)", "distance_to_the_next_valence_band_of_its_spin_eV": 1.57, "distance_to_the_valence_top_of_the_other_spin_eV": 1.39}, "structure": {"cell": {"a": 6.824, "c": 7.416}, "sites": [["Cs", "1a", 0, 0, 0], ["Tl", "1d", "1/3", "2/3", 0.5], ["Cr", "1f", "2/3", "1/3", 0.5], ["Cl", "6l", 0.3905, 0.0516, 0.6867]], "relaxed_in": "r²SCAN+U+rVV10 (U = 1 eV on Cr)", "starting_structure": "a calculated one from the Alexandria database"}, "ground_state": {"method": "r²SCAN+U+rVV10", "program": "dft", "energy_above_hull_meV_per_atom": 117, "magnetic_order": "ferromagnetic", "kind_of_order_is_decided_in_this_method": false}, "notes_on_the_results": {"notes": ["The gap of these bands, 0.50 eV, is well under HSE06's, 1.00, but HSE06 can overstate the gaps of such compounds, so either may be the nearer.", "The real crystal may be a metal, without these band edges.", "The remaining notes are on the crystal's structure and ground state.", "The magnetic order is undecided, since the lowest states are too close to rank with confidence.", "The gap depends on the order: in r²SCAN+U+rVV10 and on the same k-points, another state, with opposed spins and no net moment, has a gap that is 0.09 eV wider."], "on_the_method": {"known_error": "We have no test on magnets or on bands as narrow as its holes', whose masses depend strongly on the functional and the U, and whose real carriers often hop as small polarons."}}, "run_times": {"this_property": ["r²SCAN+U+rVV10 single point with band energies, 5 runs (9 atoms, 150 k-points, spin-polarised): from 14 s (bands at 33 k-points) to 1.8 min (bands at 320 k-points) on 16 vCPUs (Intel Xeon), summing to 4.0 min.", "r²SCAN+U+rVV10 single point with band energies (9 atoms, 150 k-points, bands at 1 k-point, spin-polarised): 65 s on 4 vCPUs (Intel Xeon).", "BoltzTraP2, band interpolation and Boltzmann transport (9 atoms, 2 bands, 108 irreducible k-points): 2 s on 4 vCPUs (AMD EPYC).", "Together these used 69 vCPU-minutes."]}}